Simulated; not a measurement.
{"formula": "EuNi5As3", "space_group": "Cmcm", "property": "surface energy and work function", "of": {"face": "(0 2 1)", "terminations": ["Ni, with Eu at 0.42 Å beneath it as cut", "Eu, with Ni at 0.55 Å beneath it as cut"]}, "method": {"name": "r²SCAN on a slab", "program": "dft", "known_error": "In our r²SCAN tests on four faces of Fe and Ni, work functions were 0.25 to 1.0 eV too low, and Fe's mean surface energy matched measurement; other magnets' are untested."}, "notes": ["The slab was started in the crystal's magnetic order, and no other was tried at the face.", "The surface stress is rough: in our test on one face of a metal, it went from 0.8 to 1.9 N/m with the mesh and the thickness.", "The moments are sizes, for each element's outermost atoms, however deep those lie. Each is within a sphere whose radius is about 0.4 of its atom's shortest bond, so a change in that bond at the face changes the value by that alone.", "The slab's two sides differ, so its energy and stress are their means, and any pair of numbers is in the order of the terminations.", "The slab is bare and stoichiometric. A learned potential (PET-OMat) chose its cut and starting positions, from which r²SCAN relaxed it, with its middle held. A reconstruction may have been missed, and no other thickness was tried.", "The remaining notes are on the crystal's structure and ground state.", "r²SCAN puts Eu's filled 4f levels too high, which narrows the gap of a compound of divalent Eu or closes it, and its volume can be 5% too small.", "r²SCAN can choose the wrong magnetic order in a metal."], "caution": "The crystal's structure or ground state is in some doubt; see the notes after the results.", "structure": {"cell": {"a": 3.712, "b": 12.093, "c": 11.755}, "sites": [["Eu", "4c", 0, 0.1638, 0.25], ["Ni", "4a", 0, 0, 0], ["Ni", "8f", 0, 0.1933, 0.5668], ["Ni", "8f", 0, 0.4513, 0.1444], ["As", "4c", 0, 0.8853, 0.25], ["As", "8f", 0, 0.3789, 0.543]], "relaxed_in": "r²SCAN", "starting_structure": "a calculated one from the Materials Project", "slab": {"atoms": 72, "thickness_A": 10.8, "surface_cell": {"a": 3.71, "b": 26.44, "gamma": 90.0}}}, "values": {"mean_surface_energy_J_per_m2": 1.38, "work_function_eV": [3.73, 3.86], "mean_tensile_surface_stress_averaged_over_directions_N_per_m": 0.8, "outer_atoms_move_out_from_slab_middle_A": [{"Ni": -0.25}, {"Eu": -0.29}], "moment_within_spheres_of_topmost_atoms_μB": [{"Eu": 6.84}, {"Eu": 6.85}], "their_moment_within_spheres_in_the_crystal_μB": [{"Eu": 6.76}, {"Eu": 6.76}]}, "ground_state": {"method": "r²SCAN", "program": "dft", "energy_above_hull_meV_per_atom": 0, "magnetic_order": "antiferromagnetic", "kind_of_order_is_decided_in_this_method": false}, "notes_on_the_results": {"notes": ["The cut breaks 16.3 Eu–Ni (3.40 Å), 12.2 Eu–As (3.10 to 3.37 Å), 12.2 Ni–As (2.26 to 2.42 Å) and 10.2 Ni–Ni (2.47 to 2.79 Å) bonds per nm², for the two new faces together.", "Another cut of this face gives 1.37 J/m².", "The remaining notes are on the crystal's structure and ground state.", "The magnetic order is undecided, since the lowest states are too close to rank with confidence."]}, "run_times": {"this_property": ["The learned potential PET-OMat, first guess at the structure, which DFT may not use (36 atoms): 10 s on 4 vCPUs (AMD EPYC).", "The learned potential PET-OMat, screening and relaxations of candidate slabs, 3 runs (at most 96 atoms): from 53 s (1 face) to 3.5 min (4 faces) on 16 vCPUs (AMD EPYC), summing to 5.3 min.", "r²SCAN relaxation in a fixed cell, 6 runs (spin-polarised, cell with vacuum): from 2.3 min (36 atoms, 30 k-points, 4 steps) to 15 min (72 atoms, 20 k-points, 5 steps) on 16 vCPUs (Intel Xeon), summing to 42 min.", "r²SCAN single point, 9 runs (spin-polarised): from 3.4 min (36 atoms, 75 k-points, cell with vacuum) to 22 min (72 atoms, 45 k-points, cell with vacuum) on 16 vCPUs (Intel Xeon), summing to 70 min.", "Together these used 31 vCPU-hours.", "These runs were for 6 cuts of its faces together."]}}